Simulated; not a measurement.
{"formula": "RbLiPuBr5", "space_group": "C2/c", "property": "magnetic ordering temperature, exchange couplings and magnons", "method": {"name": "r²SCAN+U (U = 1 eV on Pu) fit to collinear orders' energies, with a classical Monte Carlo", "program": "The DFT code and UppASD 6.0.2", "known_error": "Our tests had too few crystals with such spins to give its error."}, "notes": ["These values belong to the calculated collinear order, which may well not be the real one, and another order would have others.", "The couplings are from the energies of collinear orders, with the relaxed crystal held. 13 runs were made, in cells of up to 32 atoms. The k-meshes have 8 to 18 points.", "The Curie–Weiss temperature is much rougher than an ordering temperature, and can have the wrong sign where couplings compete.", "With the same couplings, quantum spins S would have mean-field and Curie–Weiss temperatures (S + 1)/S times as large as these classical ones.", "With a U the couplings and magnons may still be too strong. Classical spins order too low, which can hide that in the temperature.", "The remaining notes are on the crystal's structure and ground state.", "With spin–orbit coupling a gap in r²SCAN+U is usually too narrow, so it needn't be nearer the real one than the gap without.", "r²SCAN+U can choose the wrong magnetic order, or give one to a crystal that really has none."], "caution": "The crystal's structure or ground state is in some doubt; see the notes after the results.", "values": {"curie_temperature_K": null}, "structure": {"cell": {"a": 9.412, "b": 12.807, "c": 10.67, "beta": 112.73}, "sites": [["Rb", "4e", 0, 0.3553, 0.25], ["Li", "4e", 0, 0.6919, 0.25], ["Pu", "4a", 0, 0, 0], ["Br", "4e", 0, 0.0888, 0.25], ["Br", "8f", 0.1147, 0.2017, 0.6127], ["Br", "8f", 0.1896, 0.4287, 0.9331]], "relaxed_in": "r²SCAN+U (U = 1 eV on Pu)", "starting_structure": "a calculated one from the Alexandria database"}, "ground_state": {"method": "r²SCAN+U", "program": "dft", "energy_above_hull_meV_per_atom": 30, "magnetic_order": "ferromagnetic", "kind_of_order_is_decided_in_this_method": false}, "notes_on_the_results": {"notes": ["Because of the f moments of Pu, none of the figures below is given as a value.", "They are fitted to E = −Σ J e·e over pairs of unit vectors, so a positive J favours parallel spins. There are 5 couplings, out to 8.8 Å, which take in those of longer bonds. Of the couplings, 1 is too small to tell from none, and taken as none. The fit misses the energies by 0.00 meV per spin, where those energies span 2.1 meV per spin. The spins are Pu 5.0 μB, by the orders' net moments. Spin–orbit coupling is left out, and the functional describes the f moments of Pu badly, so what follows may be far from the truth.", "The chief couplings in meV, each with the first atom's number of such neighbours: Pu–Pu +1.02 (2 at 5.34 Å), +0.01 (2 at 7.95 Å), 0.00 (4 at 8.50 Å), +0.01 (2 at 8.85 Å).", "All of one atom's couplings add up to: Pu +2.10 meV.", "In the model this order is stable against every small turn, so no spiral, canting or other order lies lower.", "In a classical Monte Carlo (UppASD) it orders at 2.0 K, against 8.1 K in mean field. The Curie–Weiss temperature is +8.1 K for these classical spins.", "Magnons, by UppASD's linear spin-wave theory without anisotropy: their band is 1.7 meV wide, and the stiffness D of ħω = Dq² is 1.2 meV Å², the geometric mean of three principal values that run from 0.31 to 12. That is an exchange stiffness A of 0.01 pJ/m.", "The remaining notes are on the crystal's structure and ground state.", "The ground state's moments on plutonium are the spins alone, without the orbital moments that spin–orbit coupling brings. The real moments on plutonium, and their order, may be quite different, or they may vanish.", "The magnetic order is undecided, since the lowest states are too close to rank with confidence."]}, "run_times": {"this_property": ["r²SCAN+U single point, 12 runs (spin-polarised): from 25 s (16 atoms, 18 k-points) to 1.8 min (32 atoms, 12 k-points) on 16 vCPUs (Intel Xeon), summing to 12 min.", "r²SCAN+U single point (16 atoms, 18 k-points, spin-polarised): 87 s on 4 vCPUs (Intel Xeon).", "UppASD, classical Heisenberg Monte Carlo temperature scan with the model's ground state and spin waves (2 spins and 10 couplings per cell, supercells of some thousands of spins): 21 s on 16 vCPUs (AMD EPYC).", "Together these used 3.4 vCPU-hours."]}}